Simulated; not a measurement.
{"material": "amorphous Si₅₉P₂₅Al₁₆ oxide", "nominal_atomic_percent": {"Al": 5.25, "O": 67.16, "P": 8.21, "Si": 19.38}, "how_its_cells_were_made": "The learned potential PET-MAD-S 1.6 cooled 6 melts of about 102 atoms (starting temperature 4200 to 4500 K) at 92 to 99 K/ps, with its pressure corrected to DFT's, to 45% of their starting temperature, and then to 300 K in a few ps. VASP, in r²SCAN+rVV10 without spin, then relaxed each glass's atoms and volume at 0 K. Springs kept the hot anions from pairing. So fast a quench leaves more disorder than a real glass has, and the composition may really crystallise or unmix.", "cells": 5, "density": {"method": "The volume that VASP's r²SCAN+rVV10 gave after the learned potential's quench.", "known_error": "It was 4% from the measured density (root mean square) in 45 oxide glasses and dense films.", "g_per_cm3": 2.3}, "thermal_conductivity": {"method": "Calculated by the harmonic theory of Allen and Feldman, in r²SCAN+rVV10 without spin, by our plane-wave PAW DFT code. That relaxed each cell's atoms again at its volume, to 0.003 eV/Å, and found its force constants by perturbation theory, at 500 eV and Γ. They were interpolated to 4×4×4 wavevectors, with the long-ranged forces of the Born charges. A mode's diffusivity sums its couplings to the others by the heat flux, and we gave that sum's delta function a Gaussian's standard deviation of 1.5 meV, which is four spacings of the lower half of the modes. The modes have Bose–Einstein statistics, and the structure is frozen at every temperature. Anharmonicity, the long free paths of sound waves, any electrons' heat and a film's interfaces are left out.", "known_error": "It usually reads low, and it failed its check on films. For about 55 bulk oxide glasses at room temperature, it gave a median 0.8 of the measured value, and 0.65 to 1.1 for eight in ten. About a quarter of those were measured as diffusivities, which we multiplied by our own heat capacities. For 19 oxide and nitride films the median was 0.8 too, but that range was 0.5 to 1.6, and it predicted the changes between one laboratory's films no better than assuming none. In–Zn and In–Ga–Zn oxides read 0.45 to 0.75, and no oxide of Hf or Zr could be checked. Other temperatures are nearly unchecked, and the cold values can be much lower still, as Si₃N₄'s was at 100 K.", "numerical_tests": "In tests on three to fourteen oxide cells each, other k-points, a higher cutoff or HSE06 moved the value at 300 K by under 2%. Twice the atoms moved Al₂O₃'s by 2%, and SiO₂'s by −1 ± 8%. VASP's force constants, with our own sum, agreed within 3% in two cells.", "at_300_k_w_per_m_k": 0.835, "its_standard_error_over_the_cells": 0.04, "by_cell_at_300_k_w_per_m_k": {"1": 0.786, "2": 0.914, "3": 0.747, "4": 0.941, "5": 0.786}, "thermal_diffusivity_at_300_k_mm2_per_s": 0.492, "by_temperature_w_per_m_k": {"100 K": 0.427, "150 K": 0.584, "200 K": 0.694, "250 K": 0.774, "300 K": 0.835, "400 K": 0.919, "500 K": 0.974, "600 K": 1.01}}, "minimum_thermal_conductivity": {"method": "Cahill and Pohl's formula, for comparison, with the speeds of sound from Voigt's averages of VASP's r²SCAN+rVV10 elastic constants. For those a learned potential proposed how the ions follow a strain.", "known_error": "For about 75 oxides and nitrides, the value at 300 K was a median 1.0 times the measured one, and 0.7 to 1.6 for eight in ten. Such cells' Young's moduli average about a fifth under the measured ones, so the speeds are probably a tenth low.", "longitudinal_and_transverse_speeds_km_per_s": [5.52, 3.37], "at_300_k_w_per_m_k": 1.0, "at_high_temperature_w_per_m_k": 1.1}, "thermodynamics": {"method": "Our harmonic sums over the same r²SCAN+rVV10 modes of our DFT code, at constant volume.", "known_error": "They weren't checked against measurements. They leave out anharmonicity, expansion, the glass transition and the configurational entropy.", "heat_capacity_j_per_g_k": {"100 K": 0.264, "150 K": 0.413, "200 K": 0.539, "250 K": 0.646, "300 K": 0.735, "400 K": 0.872, "500 K": 0.966, "600 K": 1.03}, "vibrational_entropy_at_300_k_j_per_k_and_mole_of_atoms": 14.3, "zero_point_energy_mev_per_atom": 104.0}, "vibrations": {"method": "Our sums over the same harmonic r²SCAN+rVV10 modes and Allen–Feldman diffusivities of our DFT code, with the cells pooled. A participation ratio is 1 where all atoms share a mode's energy equally.", "known_error": "They weren't checked against measurements. In four cells of various glasses, VASP's wavenumbers agreed within about 5 cm⁻¹ (root mean square). So small a cell describes the lowest band poorly, and overstates a localised mode's participation ratio.", "columns": ["per cent of the modes", "their mean diffusivity in mm²/s", "per cent of the conductivity at 300 K", "their mean participation ratio at Γ", "per cent of the infrared intensity at Γ, by the Born charges of every cell"], "by_wavenumber_per_cm": {"0 to 100": [6.6, 0.905, 20.1, 0.44, 0.1], "100 to 200": [11.4, 0.742, 27.6, 0.5, 0.3], "200 to 300": [11.2, 0.56, 19.1, 0.48, 1.0], "300 to 400": [12.9, 0.405, 14.3, 0.47, 4.3], "400 to 500": [11.9, 0.276, 7.8, 0.43, 10.5], "500 to 600": [6.0, 0.289, 3.5, 0.39, 4.2], "600 to 700": [6.2, 0.307, 3.1, 0.35, 4.3], "700 to 800": [7.3, 0.222, 2.1, 0.3, 5.4], "800 to 900": [4.2, 0.136, 0.6, 0.2, 3.4], "900 to 1000": [2.2, 0.046, 0.1, 0.06, 7.7], "1000 to 1100": [8.1, 0.154, 0.7, 0.19, 35.8], "1100 to 1200": [7.4, 0.261, 0.8, 0.23, 15.8], "1200 to 1300": [3.7, 0.229, 0.3, 0.12, 5.7], "1300 to 1400": [0.9, 0.046, 0.0, 0.03, 1.5]}}, "dielectric_response": {"method": "Perturbation theory in r²SCAN+rVV10 by our DFT code, on a shifted 2×2×2 mesh, with the ions' part from the harmonic modes at Γ. One soft mode can dominate that part in a cell, so these are medians over every cell.", "known_error": "These weren't themselves checked against measurements. In 356 oxide cells both constants were a median 2% above those of a method in VASP, whose static constant erred by about 25% against measured oxides. That one was 1.6 to 1.8 times too high for five of nine films with much La or Zr, and only 0.4 to 0.6 of the four highest measured constants, those of Nb₂O₅, SrTa₂O₆, LaLuO₃ and a bismuth borate.", "electronic_dielectric_constant": 2.19, "static_dielectric_constant": 4.13, "mean_born_charges_e": {"Al": 2.75, "O": -1.56, "P": 3.42, "Si": 3.25}}, "notes_on_the_results": {"remarks": ["One melt gave no relaxation. The relaxation stalled."]}, "run_times": ["r²SCAN+rVV10 relaxation, perturbation theory with a field and Allen–Feldman sums in our DFT code, 5 runs (98 to 104 atoms): 363 to 466 s each on 16 vCPUs (AMD EPYC)."]}